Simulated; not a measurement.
{"formula": "Mg4RhPt2Au", "space_group": "R-3m", "property": "optical response and colour of a metal", "method": {"name": "r²SCAN", "program": "dft", "known_error": "In our tests on 21 metals, its reflectance near 633 nm missed the measured one by 4 percentage points in the median, but by 19 to 28 in copper, TiN and AuAl₂, and in an earlier test by 38 in VN."}, "notes": ["The spectrum is that of independent particles, without local fields or spin–orbit coupling. The free electrons' damping isn't calculated, but taken as 0.1 eV. The transitions between bands are smeared by 0.1 eV, and their lifetimes, which would smooth peaks and dips, are left out.", "A reflectance is a flat surface's at normal incidence, and the colour is that of its mirror reflection in daylight. They and ε are means over polarisations. The film is free-standing and has that mean ε, and the sunlight is AM1.5G. The sphere is far smaller than the wavelength, and a value for a range is a mean over photon energy.", "The lowest plasmon is taken as the first energy at which ε₁ rises through zero with an ε₂ under 2, or under 5 if that zero is sharp. The strongest peak of energy loss can lie far higher. Over 8 eV ε₁ often grazes zero, so the plasmon can be many eV wide, and another zero could have counted. Its energy hasn't been tested against measurement."], "structure": {"cell": {"a": 4.46, "c": 21.816}, "sites": [["Mg", "6c", 0, 0, 0.1224], ["Mg", "6c", 0, 0, 0.3727], ["Rh", "3a", 0, 0, 0], ["Pt", "6c", 0, 0, 0.2503], ["Au", "3b", 0, 0, 0.5]], "relaxed_in": "r²SCAN", "starting_structure": "a calculated one from the Alexandria database"}, "values": {"unscreened_plasma_energy_of_free_electrons_eV": 6.47, "least_unscreened_plasma_energy_over_polarisations_eV": 6.34, "polarisation_of_plasmon_and_onset": "none, as they are those of the mean ε", "lowest_plasmon_eV": 15.1, "interband_onset_eV": null, "reflectance_percent": {"450 nm": 63, "550 nm": 61, "633 nm": 64, "650 nm": 65}, "permittivity_at_633_nm": {"ε1": -9.1, "ε2": 15}, "interband_ε2": {"0.5 eV": 42, "0.75 eV": 22, "1 eV": 19, "1.25 eV": 20, "1.5 eV": 17, "2 eV": 14, "3 eV": 7.5, "5 eV": 3.9}, "plasmonic_quality_−ε1/ε2_at_633_nm": 0.62, "colour_CIELAB": {"L*": 83, "a*": 1, "b*": -1, "C*": 1}, "sunlight_absorbed_by_an_opaque_piece_percent": 28, "daylight_through_a_10_nm_film_percent": 27, "width_of_hyperbolic_range_eV": 0.0, "absorption_of_a_small_sphere_in_water_um2_per_um3": {"400 to 700 nm": 21, "700 to 1350 nm": 4.3}, "mean_interband_ε2_from_800_to_2500_nm": 22}, "ground_state": {"method": "r²SCAN", "program": "dft", "energy_above_hull_meV_per_atom": 32, "magnetic_order": "none"}, "notes_on_the_results": {"notes": ["The free electrons' plasma energy is 6.47 eV (6.5 across c and 6.3 along c). The mean ε₁ first rises through zero at 6.50 eV, but with an ε₂ of 2.6 that is too damped to count as a plasmon. With such a loss a zero counts only if its width is under a fifth of its energy, and this one's width is 3.00 eV. The lowest zero that is sharp, or has little loss, is the plasmon at 15.10 eV.", "The mean ε₂ of the transitions between bands is already over 1 at 0.3 eV, the lowest energy that is looked at, so no onset is given. A clear window, in which it stays under 1 just above the plasmon, is looked for only where the plasmon lies under 5 eV.", "The absorption of a small sphere of it in water has no strong, clear peak between 0.5 and 5 eV, but rises to 120 μm² per μm³ by 5 eV. The sphere's plasmon needs ε₁ near −3.5 and a small ε₂."]}, "run_times": {"this_property": ["r²SCAN single point with independent-particle optics (8 atoms, 500 k-points, 112 bands, k·p interpolation between the k-points): 79 s on 4 vCPUs (AMD EPYC)."]}}